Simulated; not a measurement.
{"material": "amorphous SiO₂/largely crystalline HfO₂ with an oxide layer of 75% Y and 25% La", "family": "dipole layers between amorphous silica and largely crystalline hafnia", "design": {"dopant": "Y", "codopant": "La", "share": 25}, "added_cations_1e14_per_cm2": {"La": 1.81, "Y": 5.44}, "method": "Learned potentials made this structure. NEP89 quenched the two films, and PET-MAD relaxed them, and then, with every mass set to 25 u, melted the middle of the stack at 5000 K, held it at 3200 K for 4.5 ps, cooled it to 1400 K in 9 ps and then to 100 K, and relaxed it. r²SCAN at 500 eV (PAW, Γ point, dipole correction) then relaxed it for up to 12 steps, towards 0.12 eV/Å. Atoms tagged 0 stayed where the potentials put them, and those tagged 2 moved as one body. The undoped stacks' and crystalline oxides' values were calculated beforehand in the DFT code, with the same PAW files. A threshold shift is the vacuum step of a blank, which is the same stack with a layer of HfO₂, less this stack's.", "check_against_measurements": "This method missed its check: for six elements, differences between mean shifts were 0.32 V off, where 0.25 was allowed and predicting no change gives 0.44. That supports a large change's direction, and not its size. The other quantities are unchecked. Measured with Y alone, in other stacks: −0.14 V for 0.1 nm of its oxide, and −0.22 V for 0.7 nm (Zheng et al., IEEE Transactions on Electron Devices, 2022).", "limits": "There is no silicon channel, gate metal or fixed charge, and the layer was put at the interface by hand. The potentials have no explicit long-range electrostatics. PET-MAD's energies favour large dipoles more than r²SCAN's do, so it probably exaggerates differences between layers. The slab's free faces can set its gap. The melt's height is fixed by an assumed volume for each oxide, which the added thickness mostly repeats.", "note": "This is one small glass. Its step scatters from glass to glass by 0.6 to 1.2 V, depending on the layer, so only the mean of many is a prediction. A state's shares are as the DFT code divides it among the atoms, and another division would give other shares.", "zero_of_the_shifts": "The blank only adds HfO₂ to HfO₂, which should shift nothing, yet its vacuum step lies 0.26 ± 0.05 V from that of the stack with no layer, for an unknown cause. So the zero of these shifts is unsure by about that much, and those from the blank were mostly more negative than the measured ones.", "threshold_shift_of_all_cells_V": {"mean": -0.357, "standard_error": 0.072, "cells": 128, "mean_from_the_stack_with_no_layer": -0.092}, "r2SCAN": {"vacuum_step_hafnia_less_silica_eV": -1.111, "slab_gap_eV": 4.032, "highest_filled_state_shares": {"Si": 0.0, "O": 0.93, "Hf": 0.05, "Y": 0.02, "La": 0.0}, "lowest_empty_state_shares": {"Si": 0.0, "O": 0.37, "Hf": 0.52, "Y": 0.04, "La": 0.07}, "threshold_shift_V": -0.397, "largest_force_left_eV_per_angstrom": 0.082, "dopants": {"La": {"effective_coordination_number": 4.27, "oxygen_bond_angstrom": 2.382, "share_of_its_oxygens_on_Si": 0.57, "share_of_its_oxygens_on_Hf": 0.43}, "Y": {"effective_coordination_number": 5.02, "oxygen_bond_angstrom": 2.241, "share_of_its_oxygens_on_Si": 0.35, "share_of_its_oxygens_on_Hf": 0.81}}, "Si_O_Si_bridges": 40, "oxygens_on_one_Si": 16, "O_O_bonds": 0}, "structure_from_the_learned_potentials": {"cell_angstrom": [10.5, 10.5, 30.0], "elements": "Si O O O O O O Si O Si O O Si O Si Si O O O O O O O Si O Si Si Si O Si O O Si O Si O O O Si Si O O O O O O Si Si O O O O O O Si Si O O O O O Si Si O O O O Si O Si O Si O Hf Hf O Hf Hf Hf O O Hf Hf O O Hf Hf O Hf O O O O O O O Hf O Hf Hf O O O Hf O O O O O O Hf O O Hf O O O Hf O O O Hf O O O Hf O Hf O O O O O O O Hf Hf O Hf Hf O O O O O Y Y Y Y O O O Y Y La O O O O O O La O O", "tags": "00010101010100010110011010101001110000010110100111100011001011001011111012222121222122121121212221111221221122111111122222211221112121211221211111111111111111111111", "positions_angstrom": [[4.192, 7.309, 6.612], [10.113, 2.678, 7.288], [5.676, 0.878, 5.49], [4.577, 5.138, 12.269], [7.445, 2.252, 6.995], [1.905, 9.589, 11.917], [2.158, 2.069, 6.766], [3.136, 9.937, 12.913], [2.629, 6.923, 6.384], [1.907, 2.154, 12.898], [1.363, 6.406, 8.712], [0.491, 7.802, 10.721], [7.486, 5.762, 8.946], [6.693, 7.176, 8.833], [5.198, 10.013, 6.309], [8.538, 0.232, 10.161], [8.448, 8.192, 6.745], [7.691, 5.212, 10.441], [8.732, 5.909, 12.83], [10.499, 6.681, 6.344], [5.989, 3.708, 5.622], [3.687, 3.455, 10.383], [1.311, 3.584, 16.661], [3.377, 1.341, 7.562], [10.141, 8.703, 13.077], [1.363, 6.176, 7.084], [9.534, 0.401, 15.549], [5.959, 2.256, 6.372], [6.628, 8.979, 13.081], [1.162, 3.162, 7.448], [6.44, 9.789, 7.33], [8.758, 3.425, 12.1], [0.95, 6.306, 10.283], [8.353, 10.057, 16.324], [8.837, 1.728, 7.592], [5.156, 6.067, 6.252], [8.263, 9.516, 9.148], [6.666, 4.734, 7.992], [5.213, 7.354, 9.45], [9.986, 6.259, 17.168], [4.788, 8.552, 5.705], [4.576, 10.363, 12.159], [4.707, 5.911, 9.929], [4.737, 2.256, 7.472], [7.16, 0.249, 11.185], [1.644, 3.34, 9.003], [6.424, 5.077, 6.398], [5.978, 9.572, 11.723], [2.638, 0.864, 13.636], [7.786, 3.462, 15.063], [10.346, 7.849, 17.33], [8.926, 6.031, 8.262], [8.643, 1.626, 9.2], [3.774, 10.405, 6.978], [4.165, 4.202, 13.507], [8.892, 4.951, 11.54], [4.245, 7.67, 8.209], [7.83, 5.786, 5.897], [5.437, 8.513, 10.591], [1.404, 4.589, 6.761], [8.976, 0.821, 14.097], [0.335, 9.106, 11.696], [8.938, 6.659, 6.752], [8.978, 0.225, 6.98], [2.992, 3.302, 12.914], [2.813, 1.052, 9.059], [10.292, 5.252, 10.734], [2.488, 2.399, 9.996], [1.651, 1.913, 11.314], [3.758, 5.029, 10.873], [1.7, 9.145, 18.663], [8.029, 9.513, 7.538], [7.556, 9.196, 20.838], [9.579, 1.542, 24.084], [4.331, 9.375, 22.983], [0.832, 7.936, 24.507], [6.08, 1.54, 24.084], [6.418, 7.082, 20.514], [9.579, 6.791, 24.083], [9.164, 0.28, 18.984], [2.581, 8.258, 22.69], [7.828, 9.378, 22.986], [2.58, 6.788, 24.08], [6.312, 5.377, 19.29], [0.826, 5.495, 24.449], [0.83, 4.124, 22.981], [9.506, 5.061, 20.247], [7.825, 5.498, 24.456], [7.781, 1.071, 17.629], [3.963, 2.732, 16.365], [7.831, 2.69, 24.51], [3.469, 10.271, 16.688], [6.08, 3.01, 22.695], [9.6, 3.121, 19.26], [7.831, 7.939, 24.51], [4.329, 7.936, 24.509], [7.828, 4.128, 22.984], [4.432, 4.146, 20.899], [6.52, 6.464, 17.437], [4.525, 1.312, 17.738], [6.347, 7.916, 18.715], [2.58, 3.008, 22.689], [4.328, 2.687, 24.508], [3.052, 4.979, 16.64], [7.825, 0.249, 24.459], [9.568, 0.289, 22.499], [5.182, 5.063, 16.759], [4.751, 1.687, 19.708], [0.832, 2.686, 24.508], [2.575, 0.284, 22.498], [1.21, 3.262, 18.85], [8.743, 6.859, 20.084], [4.356, 9.734, 20.851], [5.973, 3.331, 15.914], [0.914, 4.515, 20.74], [7.374, 1.685, 20.331], [2.842, 4.462, 18.616], [0.83, 9.374, 22.982], [9.578, 8.263, 22.695], [6.075, 0.288, 22.498], [0.826, 0.246, 24.451], [4.33, 4.126, 22.982], [2.576, 5.534, 22.497], [0.951, 1.831, 20.384], [2.399, 1.609, 18.229], [6.08, 6.788, 24.083], [6.074, 5.537, 22.497], [6.077, 0.038, 20.346], [0.627, 9.538, 20.929], [0.133, 5.423, 18.424], [4.33, 0.245, 24.454], [9.55, 1.792, 16.486], [6.081, 8.261, 22.695], [6.159, 0.03, 18.264], [9.567, 5.538, 22.498], [6.097, 3.45, 20.008], [9.495, 1.482, 20.542], [9.579, 3.012, 22.695], [2.58, 1.539, 24.081], [1.807, 8.74, 16.842], [4.329, 5.494, 24.453], [6.455, 2.794, 17.951], [7.834, 4.158, 20.935], [4.526, 7.114, 20.656], [2.648, 6.93, 16.833], [2.398, 0.145, 20.196], [9.804, 8.697, 19.486], [3.013, 5.741, 20.366], [9.952, 3.731, 15.218], [3.488, 8.953, 14.116], [0.557, 10.246, 15.786], [9.891, 10.313, 10.984], [7.548, 2.161, 13.21], [1.999, 1.556, 15.926], [8.581, 7.611, 14.195], [2.311, 5.747, 11.009], [6.541, 7.532, 15.726], [5.449, 3.268, 13.904], [3.498, 4.996, 14.713], [6.155, 1.252, 16.007], [8.389, 5.938, 17.253], [5.464, 9.414, 15.261], [10.33, 5.84, 15.639], [0.804, 2.509, 14.013]]}, "structure_after_r2SCAN": {"cell_angstrom": [10.5, 10.5, 30.0], "elements": "Si O O O O O O Si O Si O O Si O Si Si O O O O O O O Si O Si Si Si O Si O O Si O Si O O O Si Si O O O O O O Si Si O O O O O O Si Si O O O O O Si Si O O O O Si O Si O Si O Hf Hf O Hf Hf Hf O O Hf Hf O O Hf Hf O Hf O O O O O O O Hf O Hf Hf O O O Hf O O O O O O Hf O O Hf O O O Hf O O O Hf O O O Hf O Hf O O O O O O O Hf Hf O Hf Hf O O O O O Y Y Y Y O O O Y Y La O O O O O O La O O", "tags": "00010101010100010110011010101001110000010110100111100011001011001011111012222121222122121121212221111221221122111111122222211221112121211221211111111111111111111111", "positions_angstrom": [[4.192, 7.309, 6.612], [10.113, 2.678, 7.288], [5.676, 0.878, 5.49], [4.654, 5.172, 12.135], [7.445, 2.252, 6.995], [1.913, 9.601, 11.934], [2.158, 2.069, 6.766], [3.075, 9.929, 13.006], [2.629, 6.923, 6.384], [1.961, 2.202, 12.828], [1.363, 6.406, 8.712], [0.526, 7.799, 10.726], [7.486, 5.762, 8.946], [6.693, 7.176, 8.833], [5.198, 10.013, 6.309], [8.539, 0.233, 10.155], [8.448, 8.192, 6.745], [7.712, 5.276, 10.463], [8.893, 5.704, 12.9], [10.499, 6.681, 6.344], [5.989, 3.708, 5.622], [3.73, 3.435, 10.316], [1.395, 3.717, 16.508], [3.377, 1.341, 7.562], [10.159, 8.719, 13.065], [1.363, 6.176, 7.084], [9.631, 0.502, 15.312], [5.959, 2.256, 6.372], [6.755, 8.9, 12.996], [1.162, 3.162, 7.448], [6.44, 9.789, 7.33], [8.784, 3.334, 11.911], [0.973, 6.301, 10.28], [8.472, 10.168, 16.138], [8.837, 1.728, 7.592], [5.156, 6.067, 6.252], [8.263, 9.516, 9.148], [6.666, 4.734, 7.992], [5.213, 7.354, 9.45], [10.195, 6.402, 16.87], [4.788, 8.552, 5.705], [4.618, 10.203, 12.366], [4.707, 5.883, 9.815], [4.737, 2.256, 7.472], [7.126, 0.236, 11.149], [1.644, 3.34, 9.003], [6.424, 5.077, 6.398], [6.013, 9.525, 11.72], [2.705, 0.938, 13.584], [7.851, 3.559, 14.87], [10.514, 7.997, 16.957], [8.926, 6.031, 8.262], [8.643, 1.626, 9.2], [3.774, 10.405, 6.978], [4.232, 4.254, 13.374], [8.94, 4.891, 11.5], [4.245, 7.67, 8.209], [7.83, 5.786, 5.897], [5.402, 8.511, 10.591], [1.404, 4.589, 6.761], [9.013, 0.89, 13.882], [0.344, 9.111, 11.684], [8.938, 6.659, 6.752], [8.978, 0.225, 6.98], [3.042, 3.351, 12.82], [2.813, 1.052, 9.059], [10.321, 5.242, 10.694], [2.506, 2.402, 9.968], [1.669, 1.918, 11.272], [3.78, 5.016, 10.784], [1.762, 9.399, 18.274], [8.029, 9.513, 7.538], [7.648, 9.343, 20.587], [9.724, 1.707, 23.825], [4.476, 9.54, 22.724], [0.977, 8.101, 24.248], [6.225, 1.705, 23.825], [6.595, 7.287, 20.27], [9.724, 6.956, 23.824], [9.309, 0.466, 18.767], [2.726, 8.423, 22.431], [7.974, 9.543, 22.727], [2.725, 6.953, 23.821], [6.548, 5.525, 19.05], [0.972, 5.66, 24.19], [0.975, 4.289, 22.722], [9.644, 5.259, 20.002], [7.97, 5.663, 24.197], [7.93, 1.22, 17.411], [4.057, 2.89, 16.192], [7.976, 2.855, 24.251], [3.635, 10.44, 16.528], [6.225, 3.175, 22.436], [9.741, 3.301, 19.027], [7.976, 8.104, 24.251], [4.474, 8.101, 24.25], [7.973, 4.293, 22.725], [4.596, 4.334, 20.646], [6.687, 6.573, 17.234], [4.64, 1.459, 17.525], [6.512, 8.06, 18.448], [2.725, 3.173, 22.43], [4.473, 2.852, 24.249], [3.145, 5.12, 16.457], [7.97, 0.414, 24.2], [9.713, 0.454, 22.24], [5.3, 5.216, 16.575], [4.906, 1.869, 19.487], [0.977, 2.851, 24.249], [2.72, 0.449, 22.239], [1.345, 3.424, 18.663], [8.926, 7.062, 19.768], [4.486, 9.898, 20.588], [6.059, 3.475, 15.743], [1.053, 4.693, 20.494], [7.514, 1.858, 20.097], [2.98, 4.605, 18.419], [0.975, 9.539, 22.723], [9.724, 8.428, 22.436], [6.22, 0.452, 22.239], [0.972, 0.41, 24.192], [4.475, 4.29, 22.722], [2.722, 5.699, 22.238], [1.068, 1.969, 20.177], [2.531, 1.771, 18.062], [6.225, 6.953, 23.824], [6.219, 5.702, 22.238], [6.203, 0.219, 20.108], [0.802, 9.618, 20.657], [0.251, 5.618, 18.185], [4.475, 0.41, 24.195], [9.662, 1.908, 16.231], [6.226, 8.426, 22.436], [6.298, 0.191, 18.035], [9.712, 5.703, 22.238], [6.252, 3.609, 19.774], [9.617, 1.682, 20.327], [9.724, 3.177, 22.436], [2.725, 1.704, 23.822], [1.981, 8.866, 16.454], [4.474, 5.659, 24.194], [6.626, 2.949, 17.72], [7.996, 4.321, 20.691], [4.704, 7.277, 20.363], [2.793, 7.062, 16.69], [2.516, 0.274, 19.921], [10.036, 8.89, 19.097], [3.166, 5.926, 20.12], [9.995, 3.91, 14.945], [3.236, 9.007, 14.309], [0.656, 10.381, 15.518], [9.901, 10.298, 10.951], [7.532, 2.186, 13.091], [2.032, 1.703, 15.836], [8.624, 7.553, 14.154], [2.337, 5.727, 10.981], [6.574, 7.666, 15.546], [5.507, 3.315, 13.743], [3.602, 5.123, 14.539], [6.236, 1.379, 15.776], [8.569, 6.145, 16.778], [5.55, 9.558, 15.127], [10.654, 5.922, 15.398], [0.848, 2.58, 13.905]]}, "run_times": ["melt and quench of 2 cells with the learned potential PET-MAD, 64 runs (164 atoms): 2,254 to 5,238 s each on 4 vCPUs (AMD EPYC, Intel Xeon).", "r²SCAN relaxation, 128 runs (164 atoms): 128 to 759 s each on 16 vCPUs (AMD EPYC, Intel Xeon).", "HSE06 single point, 4 runs (164 atoms): 476 to 512 s each on 16 vCPUs (AMD EPYC)."]}